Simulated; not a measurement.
{"formula": "K3TlU2Te6", "space_group": "C2/m", "property": "band gap", "method": {"name": "HSE06, without phonons or spin–orbit coupling", "program": "dft", "known_error": "We have no test on such magnets, and in our tests on four magnetic dioxides of actinides HSE06 missed the measured gap by 0.3 eV on average."}, "notes": ["Whether the gap is direct is judged in the zone of the magnetic cell, which is twice as large as the crystal's primitive cell and folds its bands.", "Spin–orbit coupling, which is left out, splits a partly filled f shell, and may change this gap markedly.", "The remaining notes are on the crystal's structure and ground state.", "A partly filled 5f shell has several states in r²SCAN, and a calculation can end in one that is up to 0.1 eV per atom above the lowest, with another gap and another ranking of the magnetic orders.", "The ground state's moments on uranium are the spins alone, without the orbital moments that spin–orbit coupling brings. The real moments on uranium, and their order, may be quite different, or they may vanish.", "r²SCAN+rVV10 can choose the wrong magnetic order, or give one to a crystal that really has none."], "caution": "The crystal's structure or ground state is in some doubt; see the notes after the results.", "values": {"band_gap_eV": 1.11, "gap_type": "indirect, but nearly direct", "least_direct_gap_eV": 1.14, "band_gap_with_spin_orbit_eV": null}, "structure": {"cell": {"a": 20.557, "b": 4.596, "c": 9.747, "beta": 103.91}, "sites": [["K", "2a", 0, 0, 0], ["K", "4i", 0.3462, 0, 0.6601], ["Tl", "2c", 0, 0, 0.5], ["U", "4i", 0.3321, 0, 0.1665], ["Te", "4i", 0.1723, 0, 0.6252], ["Te", "4i", 0.1759, 0, 0.0627], ["Te", "4i", 0.4782, 0, 0.2408]], "relaxed_in": "r²SCAN+rVV10", "starting_structure": "a calculated one from the Alexandria database"}, "ground_state": {"method": "r²SCAN+rVV10", "program": "dft", "energy_above_hull_meV_per_atom": 24, "band_gap_eV": 0.49, "band_gap_with_spin_orbit_eV": 0.43, "magnetic_order": "antiferromagnetic"}, "notes_on_the_results": {"notes": ["HSE06 with spin–orbit coupling isn't set up here for magnets. The change that the coupling makes in r²SCAN+rVV10 would leave a gap of 1.05 eV, but what it does to this partly filled shell there needn't hold in HSE06.", "The remaining notes are on the crystal's structure and ground state.", "In its magnetic order, a distortion strains the crystal by up to 0.4% and shifts atoms by up to 0.01 Å, which is averaged out in the structure that is given.", "The ground state's band edges weren't searched for again with spin–orbit coupling, so its gap with that may be too wide."]}, "run_times": {"this_property": ["HSE06 single point with band energies, 2 runs (24 atoms, 8 k-points, bands at 5 k-points, spin-polarised): 40 to 82 min each on 32 vCPUs (Intel Xeon).", "PBEsol+U single point, 2 runs (24 atoms, 4 k-points, spin-polarised): 37 s to 14 min each on 4 vCPUs (Intel Xeon).", "PBEsol+U search for the lowest filling of the orbitals (24 atoms, 4 k-points, spin-polarised, light settings): 15 min on 4 vCPUs (Intel Xeon).", "Together these used 67 vCPU-hours."]}}